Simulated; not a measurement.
{"formula": "YAgSn", "space_group": "P6_3mc", "property": "phonon-limited electrical resistivity", "method": {"name": "Harmonic phonons and their coupling to the electrons by linear response in r²SCAN, without spin–orbit coupling, and then the Boltzmann equation, whose result our own script scales to the converged plasma energy", "program": "dft", "known_error": "In our tests it gave 0.35 to 1.6 times the measured resistivities of 37 compounds, and typically 0.85 times."}, "notes": ["The mesh of phonons stands for a supercell 14 Å wide. The electrons' smearing of 0.4 eV, with which the phonons were calculated, can hide a weak charge-density wave. For the sums over the Fermi surface, the phonons and their coupling were interpolated onto a much denser mesh.", "The resistivity that is given without an axis is the inverse of the conductivity's mean over directions, the mean free path is a mean too, and the plasma energy a root mean square.", "In our tests on 20 superconductors, λ in r²SCAN was typically 1.5 times the value inferred from experiment."], "caution": "Some of these results are doubtful; see the notes after them.", "structure": {"cell": {"a": 4.705, "c": 7.447}, "sites": [["Y", "2a", 0, 0, 0], ["Ag", "2b", "1/3", "2/3", 0.1854], ["Sn", "2b", "1/3", "2/3", 0.7806]], "relaxed_in": "r²SCAN", "starting_structure": "a calculated one from the Materials Project"}, "values": {"resistivity_300K_microohm_cm": 32, "resistivity_by_axis_300K_microohm_cm": {"a": 25, "c": 73}, "resistivity_rise_300K_percent_per_K": 0.35, "resistivity_77K_microohm_cm": 6.0, "resistivity_of_8nm_wire_along_best_of_three_axes_300K_microohm_cm": 89, "current_weighted_mean_free_path_300K_nm": 30, "drude_lifetime_300K_fs": 46, "electronic_thermal_conductivity_by_wiedemann_franz_300K_W_per_m_K": 23, "plasma_energy_eV": 1.8, "plasma_energy_by_axis_eV": {"a": 2.0, "c": 1.2}, "root_mean_square_fermi_speed_1e6_m_per_s": 0.49, "states_of_both_spins_at_fermi_level_per_eV_per_atom": 0.12, "electron_phonon_coupling_lambda": 0.08, "transport_electron_phonon_coupling": 0.09, "phonon_energy_below_which_half_of_the_transport_coupling_lies_meV": 12, "phonon_energy_below_which_half_of_the_resistivity_at_77K_lies_meV": 10}, "ground_state": {"method": "r²SCAN", "program": "dft", "energy_above_hull_meV_per_atom": 0, "magnetic_order": "none"}, "notes_on_the_results": {"notes": ["In μΩ cm, the resistivity is 1207 times the transport coupling, λ_tr, over the square of the plasma energy in eV, times 0.97 for how fully 300 K excites the phonons, and times 0.97 for the rest: the current favours the states that scatter least, and the bands change within kT of the Fermi level. The rise with temperature and the value at 77 K are by Ziman's formula, which at 77 K lay 10 to 80% above the full Boltzmann equation in our tests.", "The wire is a square one along a, the best of three directions at right angles, whose walls scatter every electron diffusely. Wires in other directions may differ: in our two tests on cubic metals, they gave up to 7% more in NiAl, and about twice as much in ReO₃.", "The mean free path isn't scaled to the converged plasma energy, and its convergence with the mesh for the Fermi surface wasn't checked. With an eighth of the points on the mesh for the Fermi surface, the resistivity comes out 8% lower, and changes by up to 9% along single directions, and the wire's differs by 1%. That is usually mostly the coarser mesh's own error, and no error bar. The full mesh's density of states is within 3% of the converged one. The phonons' own mesh wasn't refined. At q = (0.5, 0, 0) and q = (0.5, 0, 0.5) in the reciprocal axes of the cell that is given, where a distortion would double the primitive cell, the phonons are merely interpolated, so an instability there could be missed.", "The remaining notes are on the crystal's structure and ground state.", "Learned potentials relaxed some other structures of this formula and put them higher, and DFT didn't calculate them, so one may still be lower."]}, "run_times": {"this_property": ["r²SCAN single point, 2 runs (6 atoms): 7 s (75 k-points) and 10 s (847 k-points) on 4 vCPUs (Intel Xeon).", "r²SCAN relaxation (6 atoms, 320 k-points, 2 steps): 7 s on 4 vCPUs (AMD EPYC 9R45).", "r²SCAN DFPT electron–phonon coupling with its ground state, Boltzmann resistivity and Eliashberg equations (6 atoms, 144 k-points, 18-point q-mesh, 3,888-point fine k- and q-mesh): 17 min on 16 vCPUs (AMD EPYC).", "Together these used 4.6 vCPU-hours."]}}